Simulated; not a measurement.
{"formula": "MgZn2Se3", "space_group": "Cc", "property": "refractive index and optical absorption", "method": {"name": "r²SCAN by independent particles, moved to HSE06's gap, without excitons, local fields, phonons or spin–orbit coupling", "program": "dft", "known_error": "In our tests on 54 crystals with direct gaps over 1.2 eV, it missed the refractive index measured below the gap by 3% on average, while Abbe numbers were about a quarter too high, and absorption near the edge was often only half the measured."}, "notes": ["The onsets share the error of HSE06's gap. In our tests on 150 semiconductors to which it gave 1 to 4 eV, HSE06 missed the measured gap by 0.3 eV on average, and was up to about 1 eV too narrow in ionic ones.", "The remaining notes are on the crystal's structure and ground state.", "The gap in r²SCAN is typically 20 to 30% too narrow, by our tests."], "caution": "Some of these results are doubtful; see the notes after them.", "values": {"refractive_index_at_long_wavelengths": 2.33, "electronic_permittivity": 5.42, "refractive_index_at_589_nm": 2.46, "refractive_index_at_589_nm_by_polarisation": {"along b": 2.45, "nearly perpendicular to the bc plane": 2.46, "at 7° from c": 2.46}, "birefringence_at_long_wavelengths": 0.006, "birefringence_at_589_nm": 0.01, "abbe_number": 12, "onset_of_direct_absorption_at_1_per_μm_eV": 2.82, "onset_above_band_gap_eV": 0.03, "onset_of_direct_absorption_at_10_per_μm_eV": 3.94, "direct_absorption_at_589_nm_per_μm": 0, "efficiency_of_an_ideal_solar_cell_0.5_μm_thick_by_direct_absorption_percent": 6.7}, "structure": {"cell": {"a": 7.051, "b": 12.24, "c": 7.043, "beta": 109.34}, "sites": [["Mg", "4a", 0, 0.0857, 0], ["Zn", "4a", 0.0008, 0.2526, 0.5004], ["Zn", "4a", 0.0018, 0.4172, 0.0004], ["Se", "4a", 0.3699, 0.4111, 0.1162], ["Se", "4a", 0.3714, 0.2432, 0.629], ["Se", "4a", 0.386, 0.0824, 0.1296]], "relaxed_in": "r²SCAN", "starting_structure": "a calculated one from the Alexandria database"}, "ground_state": {"method": "r²SCAN", "program": "dft", "energy_above_hull_meV_per_atom": 13, "magnetic_order": "none"}, "notes_on_the_results": {"notes": ["Every transition is moved up by 0.48 eV, which makes the least direct gap 2.79 eV, as in HSE06. That is also its band gap.", "The transition across r²SCAN's least direct gap, at Γ, is allowed: its Kane energy 2|p|²/m is 12 eV, as a mean over polarisations. That is summed over the 3 transitions within about 0.03 eV of the lowest.", "The polarisations' onsets lie close together: their spread, from where one reaches 1 per μm to where all do, is 0.01 eV.", "Up to 10 eV, the mean ε₂, smoothed, has peaks of 14 at 6.2 eV and 8.4 at 8.2 eV.", "Sunlight (AM1.5G) offers 3.2 mA/cm² above the band gap of 2.79 eV, of which a film 500 nm thick on a mirror, with no reflection at its front, absorbs 2.9. With only the radiative loss of a perfect absorber with that gap, a film's efficiency would be 6.7%.", "Spin–orbit coupling, which is left out, narrows the least direct gap by 0.14 eV, and may move the onsets by as much. The Abbe number would be lower, with the edge so near to blue light."]}, "run_times": {"this_property": ["HSE06 single point (12 atoms, 36 k-points): 54 s on 16 vCPUs (AMD EPYC).", "r²SCAN single point with independent-particle optics, 2 runs (12 atoms, 4×4×4 k-mesh): 23 s (1 k-point for the optics, 21 empty bands) and 17 min (54 empty bands) on 4 vCPUs (AMD EPYC).", "Together these used 83 vCPU-minutes."]}}